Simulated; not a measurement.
{"series": "the reactions of one O vacancy (at O234, a vacancy of O) in a stack of amorphous Al₂O₃ on amorphous In₃GaZn₂O₈, by the reagent", "what_changes": "the reagent", "about": "These values are gathered from the members' own records, and the series may have further members that aren't given here. A pair of members is compared in the methods that have both. The methods disagree on it if two put it in opposite orders, each by more than any stated margin, and it's otherwise too close to tell if one is within that margin. Signs are counted likewise. A percentage is null where the mean size is within the margin. Agreement between methods doesn't show that they're right.", "quantities": [{"quantity": "the barrier from the start, in eV", "methods_and_checks": [{"for": ["H that leaves", "a proton that strips its H"], "about": "Plane-wave PAW DFT, with waves that fade out about a cutoff of 510 eV and end at 561, the one k-point (¼, ¼, ¼) and 0.01 eV of Gaussian smearing. A learned potential proposed each route, and r²SCAN and HSE06 each relaxed its ends and its elastic band, unless a member's note says otherwise. The other hybrids are single points on HSE06's path, and the other functionals on r²SCAN's. Each member has its own lowest route, so the partner atoms can differ, as well as what the series changes. A route has a start and an end. Each is this route's own local minimum, with the reactants or the products side by side, and their lowest form can lie well under it. Against 10 measured activation energies of H₂'s reaction with dangling bonds and of the H's loss, with zero-point terms, HSE06 was 0.35 eV off on average (16% of their size). That missed our marks, but beat predicting no change between like cases. The others' mean misses were: HISS 0.36 eV (17%), r²SCAN 0.39 eV (18%). At the Si and Ge of a channel, its barriers counted from H₂ in the gas were on average 0.33 eV too low (21%), and its energies to free an H atom 0.48 eV too high (18%). Some of the measured barriers count from H₂ dissolved in the oxide, which could move that first error by 0.1 eV (6%) either way. Those are all in Si, SiGe, SiC or SiO₂, and no other material's, passivant's or step's energy was checked."}, {"for": ["H₂"], "about": "Plane-wave PAW DFT, with waves that fade out about a cutoff of 510 eV and end at 561, the one k-point (¼, ¼, ¼) and 0.01 eV of Gaussian smearing. A learned potential proposed each route, and r²SCAN and HSE06 each relaxed its ends and its elastic band, unless a member's note says otherwise. The other hybrids are single points on HSE06's path, and the other functionals on r²SCAN's. Each member has its own lowest route, so the partner atoms can differ, as well as what the series changes. A route has a start and an end. Each is this route's own local minimum, with the reactants or the products side by side, and their lowest form can lie well under it. A site alone was relaxed once from the clean stack's structure, with no search for lower forms. Against 10 measured activation energies of H₂'s reaction with dangling bonds and of the H's loss, with zero-point terms, HSE06 was 0.35 eV off on average (16% of their size). That missed our marks, but beat predicting no change between like cases. The others' mean misses were: HISS 0.36 eV (17%), r²SCAN 0.39 eV (18%). At the Si and Ge of a channel, its barriers counted from H₂ in the gas were on average 0.33 eV too low (21%), and its energies to free an H atom 0.48 eV too high (18%). Some of the measured barriers count from H₂ dissolved in the oxide, which could move that first error by 0.1 eV (6%) either way. Those are all in Si, SiGe, SiC or SiO₂, and no other material's, passivant's or step's energy was checked."}], "members": [{"member": "H that leaves", "note": "The step is H in the O vacancy → the vacancy + H on a nearby anion, in a cell of charge +1.", "HSE06": 2.2, "HISS": 2.49, "r²SCAN": 2.21}, {"member": "H₂", "note": "The step is the O vacancy + H₂ → 2 H on its cations. The two paths differ in whether O139–Al141 changes, so some of the functionals' spread may come from that.", "HSE06": 0.94, "HISS": 1.01, "r²SCAN": 0.9, "r²SCAN+rVV10": 0.92, "RPBE": 0.97}, {"member": "a proton that strips its H", "note": "The step is H in the O vacancy + H on a nearby anion → the vacancy + H₂, in a cell of charge +2. In HSE06 and r²SCAN the end's H₂ is stretched, so it is bound to the site and not free. In HSE06 and r²SCAN the program warned that an end may lie above its minimum, which would make the barrier from it too low. The two paths differ in whether Ga11–O264, Zn44–O104, Al161–O255 and Zn44–O264 change, so some of the functionals' spread may come from that.", "HSE06": 1.01, "HISS": 1.11, "r²SCAN": 0.93}], "agreement": {"margin": 0.05, "all methods": {"on_each_member's_sign": {"agree": 3, "disagree": 0}, "on_each_pair's_order": {"agree": 2, "disagree": 0, "too_close_to_tell": 1}}, "HISS against HSE06": {"on_each_member's_sign": {"agree": 3, "disagree": 0}, "on_each_pair's_order": {"agree": 3, "disagree": 0}, "mean_difference": 0.153, "mean_absolute_difference_as_percent_of_the_mean_size": 11.1, "mean_absolute_difference_in_changes_between_members_as_percent_of_their_mean_size": 17.5}, "r²SCAN against HSE06": {"on_each_member's_sign": {"agree": 3, "disagree": 0}, "on_each_pair's_order": {"agree": 2, "disagree": 0, "too_close_to_tell": 1}, "mean_difference": -0.0367, "mean_absolute_difference_as_percent_of_the_mean_size": 3.1, "mean_absolute_difference_in_changes_between_members_as_percent_of_their_mean_size": 7.1}}}, {"quantity": "the reverse barrier, in eV", "methods_and_checks": [{"for": ["H that leaves", "a proton that strips its H"], "about": "Plane-wave PAW DFT, with waves that fade out about a cutoff of 510 eV and end at 561, the one k-point (¼, ¼, ¼) and 0.01 eV of Gaussian smearing. A learned potential proposed each route, and r²SCAN and HSE06 each relaxed its ends and its elastic band, unless a member's note says otherwise. The other hybrids are single points on HSE06's path, and the other functionals on r²SCAN's. Each member has its own lowest route, so the partner atoms can differ, as well as what the series changes. A route has a start and an end. Each is this route's own local minimum, with the reactants or the products side by side, and their lowest form can lie well under it. Against 10 measured activation energies of H₂'s reaction with dangling bonds and of the H's loss, with zero-point terms, HSE06 was 0.35 eV off on average (16% of their size). That missed our marks, but beat predicting no change between like cases. The others' mean misses were: HISS 0.36 eV (17%), r²SCAN 0.39 eV (18%). At the Si and Ge of a channel, its barriers counted from H₂ in the gas were on average 0.33 eV too low (21%), and its energies to free an H atom 0.48 eV too high (18%). Some of the measured barriers count from H₂ dissolved in the oxide, which could move that first error by 0.1 eV (6%) either way. Those are all in Si, SiGe, SiC or SiO₂, and no other material's, passivant's or step's energy was checked."}, {"for": ["H₂"], "about": "Plane-wave PAW DFT, with waves that fade out about a cutoff of 510 eV and end at 561, the one k-point (¼, ¼, ¼) and 0.01 eV of Gaussian smearing. A learned potential proposed each route, and r²SCAN and HSE06 each relaxed its ends and its elastic band, unless a member's note says otherwise. The other hybrids are single points on HSE06's path, and the other functionals on r²SCAN's. Each member has its own lowest route, so the partner atoms can differ, as well as what the series changes. A route has a start and an end. Each is this route's own local minimum, with the reactants or the products side by side, and their lowest form can lie well under it. A site alone was relaxed once from the clean stack's structure, with no search for lower forms. Against 10 measured activation energies of H₂'s reaction with dangling bonds and of the H's loss, with zero-point terms, HSE06 was 0.35 eV off on average (16% of their size). That missed our marks, but beat predicting no change between like cases. The others' mean misses were: HISS 0.36 eV (17%), r²SCAN 0.39 eV (18%). At the Si and Ge of a channel, its barriers counted from H₂ in the gas were on average 0.33 eV too low (21%), and its energies to free an H atom 0.48 eV too high (18%). Some of the measured barriers count from H₂ dissolved in the oxide, which could move that first error by 0.1 eV (6%) either way. Those are all in Si, SiGe, SiC or SiO₂, and no other material's, passivant's or step's energy was checked."}], "members": [{"member": "H that leaves", "note": "The step is H in the O vacancy → the vacancy + H on a nearby anion, in a cell of charge +1.", "HSE06": 0.78, "HISS": 0.85, "r²SCAN": 0.66}, {"member": "H₂", "note": "The step is the O vacancy + H₂ → 2 H on its cations. The two paths differ in whether O139–Al141 changes, so some of the functionals' spread may come from that.", "HSE06": 1.62, "HISS": 1.85, "r²SCAN": 1.6, "r²SCAN+rVV10": 1.57, "RPBE": 1.33}, {"member": "a proton that strips its H", "note": "The step is H in the O vacancy + H on a nearby anion → the vacancy + H₂, in a cell of charge +2. In HSE06 and r²SCAN the end's H₂ is stretched, so it is bound to the site and not free. In HSE06 and r²SCAN the program warned that an end may lie above its minimum, which would make the barrier from it too low. The two paths differ in whether Ga11–O264, Zn44–O104, Al161–O255 and Zn44–O264 change, so some of the functionals' spread may come from that.", "HSE06": 0.07, "HISS": 0.13, "r²SCAN": 0.06}], "agreement": {"margin": 0.05, "all methods": {"on_each_member's_sign": {"agree": 3, "disagree": 0}, "on_each_pair's_order": {"agree": 3, "disagree": 0}}, "HISS against HSE06": {"on_each_member's_sign": {"agree": 3, "disagree": 0}, "on_each_pair's_order": {"agree": 3, "disagree": 0}, "mean_difference": 0.12, "mean_absolute_difference_as_percent_of_the_mean_size": 14.6, "mean_absolute_difference_in_changes_between_members_as_percent_of_their_mean_size": 11.0}, "r²SCAN against HSE06": {"on_each_member's_sign": {"agree": 3, "disagree": 0}, "on_each_pair's_order": {"agree": 3, "disagree": 0}, "mean_difference": -0.05, "mean_absolute_difference_as_percent_of_the_mean_size": 6.1, "mean_absolute_difference_in_changes_between_members_as_percent_of_their_mean_size": 7.1}}}, {"quantity": "the reaction energy, in eV", "methods_and_checks": [{"for": ["H that leaves", "a proton that strips its H"], "about": "Plane-wave PAW DFT, with waves that fade out about a cutoff of 510 eV and end at 561, the one k-point (¼, ¼, ¼) and 0.01 eV of Gaussian smearing. A learned potential proposed each route, and r²SCAN and HSE06 each relaxed its ends and its elastic band, unless a member's note says otherwise. The other hybrids are single points on HSE06's path, and the other functionals on r²SCAN's. Each member has its own lowest route, so the partner atoms can differ, as well as what the series changes. A route has a start and an end. Each is this route's own local minimum, with the reactants or the products side by side, and their lowest form can lie well under it. Against 10 measured activation energies of H₂'s reaction with dangling bonds and of the H's loss, with zero-point terms, HSE06 was 0.35 eV off on average (16% of their size). That missed our marks, but beat predicting no change between like cases. The others' mean misses were: HISS 0.36 eV (17%), r²SCAN 0.39 eV (18%). At the Si and Ge of a channel, its barriers counted from H₂ in the gas were on average 0.33 eV too low (21%), and its energies to free an H atom 0.48 eV too high (18%). Some of the measured barriers count from H₂ dissolved in the oxide, which could move that first error by 0.1 eV (6%) either way. Those are all in Si, SiGe, SiC or SiO₂, and no other material's, passivant's or step's energy was checked."}, {"for": ["H₂"], "about": "Plane-wave PAW DFT, with waves that fade out about a cutoff of 510 eV and end at 561, the one k-point (¼, ¼, ¼) and 0.01 eV of Gaussian smearing. A learned potential proposed each route, and r²SCAN and HSE06 each relaxed its ends and its elastic band, unless a member's note says otherwise. The other hybrids are single points on HSE06's path, and the other functionals on r²SCAN's. Each member has its own lowest route, so the partner atoms can differ, as well as what the series changes. A route has a start and an end. Each is this route's own local minimum, with the reactants or the products side by side, and their lowest form can lie well under it. A site alone was relaxed once from the clean stack's structure, with no search for lower forms. Against 10 measured activation energies of H₂'s reaction with dangling bonds and of the H's loss, with zero-point terms, HSE06 was 0.35 eV off on average (16% of their size). That missed our marks, but beat predicting no change between like cases. The others' mean misses were: HISS 0.36 eV (17%), r²SCAN 0.39 eV (18%). At the Si and Ge of a channel, its barriers counted from H₂ in the gas were on average 0.33 eV too low (21%), and its energies to free an H atom 0.48 eV too high (18%). Some of the measured barriers count from H₂ dissolved in the oxide, which could move that first error by 0.1 eV (6%) either way. Those are all in Si, SiGe, SiC or SiO₂, and no other material's, passivant's or step's energy was checked."}], "members": [{"member": "H that leaves", "note": "The step is H in the O vacancy → the vacancy + H on a nearby anion, in a cell of charge +1.", "HSE06": 1.41, "HISS": 1.64, "r²SCAN": 1.55}, {"member": "H₂", "note": "The step is the O vacancy + H₂ → 2 H on its cations. The two paths differ in whether O139–Al141 changes, so some of the functionals' spread may come from that.", "HSE06": -0.68, "HISS": -0.84, "r²SCAN": -0.69, "r²SCAN+rVV10": -0.64, "RPBE": -0.35}, {"member": "a proton that strips its H", "note": "The step is H in the O vacancy + H on a nearby anion → the vacancy + H₂, in a cell of charge +2. In HSE06 and r²SCAN the end's H₂ is stretched, so it is bound to the site and not free. In HSE06 and r²SCAN the program warned that an end may lie above its minimum, which would make the barrier from it too low. The two paths differ in whether Ga11–O264, Zn44–O104, Al161–O255 and Zn44–O264 change, so some of the functionals' spread may come from that.", "HSE06": 0.94, "HISS": 0.98, "r²SCAN": 0.87}], "agreement": {"margin": 0.05, "all methods": {"on_each_member's_sign": {"agree": 3, "disagree": 0}, "on_each_pair's_order": {"agree": 3, "disagree": 0}}, "HISS against HSE06": {"on_each_member's_sign": {"agree": 3, "disagree": 0}, "on_each_pair's_order": {"agree": 3, "disagree": 0}, "mean_difference": 0.0367, "mean_absolute_difference_as_percent_of_the_mean_size": 14.2, "mean_absolute_difference_in_changes_between_members_as_percent_of_their_mean_size": 18.7}, "r²SCAN against HSE06": {"on_each_member's_sign": {"agree": 3, "disagree": 0}, "on_each_pair's_order": {"agree": 3, "disagree": 0}, "mean_difference": 0.02, "mean_absolute_difference_as_percent_of_the_mean_size": 7.3, "mean_absolute_difference_in_changes_between_members_as_percent_of_their_mean_size": 10.0}}}]}